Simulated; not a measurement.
{"formula": "Mg3Mn2O8", "space_group": "Cmce", "property": "electronic permittivity and Born charges", "method": {"name": "HSE06 perturbation theory, with the ions held, on the structure from r²SCAN+U (U = 1.7 eV on Mn), in its magnetic order", "program": "dft", "known_error": "In our tests of HSE06 on 15 magnetic insulators, beside four in which it gave no value or didn't finish, the electronic permittivity was typically 6% from the measured one, and no crystal's mean error was much over 10%, except in two compounds of Eu, whose values were 20 and 51% too high."}, "notes": ["The indices and the reflectance, at normal incidence, hold well below the gap and above the vibrations, and the polarisability is by Clausius and Mossotti's relation. A single permittivity is a mean over directions, and the single index and the reflectance follow from the mean electronic permittivity. The principal indices are listed lowest first, and the birefringence is their spread.", "Tensors have x along a and y in the plane of a and b, and a Born tensor is that of the atom at its site's listed position, with a row for each direction of the field. An element's sites are numbered in the structure's order.", "The structure's stability wasn't tested in HSE06.", "The remaining notes are on the crystal's structure and ground state.", "In our tests on oxides, the gap in r²SCAN with a U missed measured ones by 0.5 eV on average, and was about as often too wide as too narrow.", "r²SCAN+U can choose the wrong magnetic order, or give one to a crystal that really has none."], "caution": "Some of these results are doubtful; see the notes after them.", "structure": {"cell": {"a": 6.03, "b": 11.301, "c": 8.221}, "sites": [["Mg", "4a", 0, 0, 0], ["Mg", "8e", 0.25, 0.1367, 0.25], ["Mn", "8f", 0, 0.12, 0.6202], ["O", "8f", 0, 0.0039, 0.2472], ["O", "8f", 0, 0.2467, 0.7281], ["O", "16g", 0.2278, 0.1187, 0.5029]], "relaxed_in": "r²SCAN+U (U = 1.7 eV on Mn)", "starting_structure": "a guess, made by putting other elements into another crystal's structure, and relaxing or resizing it with learned potentials"}, "values": {"electronic_permittivity": 3.81, "refractive_index": 1.95, "principal_refractive_indices": [1.94, 1.945, 1.974], "birefringence": 0.034, "reflectance_below_the_gap": 0.104, "electronic_polarisability_Å3_per_formula_unit": 16.2, "electronic_permittivity_tensor": [[3.76, 0, 0], [0, 3.9, 0], [0, 0, 3.78]], "born_charges_e": [{"site": "Mg1", "mean": 2.65, "tensor": [[3.45, 0, 0], [0, 1.93, -0.57], [0, -0.78, 2.56]]}, {"site": "Mg2", "mean": 2.56, "tensor": [[2.05, 0, -0.82], [0, 3.03, 0], [0.03, 0, 2.58]]}, {"site": "Mn", "mean": 3.4, "tensor": [[3.45, 0, 0], [0, 3.35, 0.29], [0, 0.02, 3.4]]}, {"site": "O1", "mean": -2.03, "tensor": [[-1.39, 0, 0], [0, -2.53, 0.92], [0, 1.1, -2.16]]}, {"site": "O2", "mean": -1.82, "tensor": [[-1.21, 0, 0], [0, -2.79, -0.82], [0, -1.08, -1.46]]}, {"site": "O3", "mean": -1.72, "tensor": [[-2.31, 0.09, 1.02], [0.2, -1.02, -0.08], [0.85, -0.11, -1.82]]}]}, "ground_state": {"method": "r²SCAN+U", "program": "dft", "energy_above_hull_meV_per_atom": 205, "magnetic_order": "antiferromagnetic"}, "notes_on_the_results": {"notes": ["Where the gap without exact exchange is narrow or closed, as it is here, HSE06's electronic permittivity can be far off."]}, "run_times": {"this_property": ["HSE06 single point (52 atoms, 18 k-points, spin-polarised): 26 min on 16 vCPUs (Intel Xeon).", "HSE06 DFPT permittivity and Born charges with their ground state (52 atoms, 18 k-points, further k-points of its own for the field's response, spin-polarised): 24 min on 32 vCPUs (Intel Xeon).", "Together these used 20 vCPU-hours."]}}